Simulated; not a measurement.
{"formula": "VRh4CuGa2", "space_group": "P4/mmm", "property": "magnetocrystalline anisotropy and orbital moments", "method": {"name": "r²SCAN with spin–orbit coupling, in the projected form, by second variation, summed by tetrahedra", "program": "dft", "known_error": "On 20 ferromagnetic metals in our tests, given their measured structures and orders, it had the measured easy direction for 16 and the anisotropy constant within a factor of two for 10, but another order can reverse its sign. r²SCAN has no unique form for spins that can tilt. On 60 random magnets with small cells, in the DFT code but with smearing, older PAW data and coarser k-meshes, the spin–orbit part in its multicollinear form, which we trust less, differed from the projected form's by a median of 21%, and had the other sign for 6. In the projected form, second variation came within 10% of self-consistent runs for 56 of the 58 of those that had both."}, "notes": ["The anisotropy is for 0 K, and includes the dipolar energy. We haven't tested the orbital moments against measurements.", "The remaining notes are on the crystal's structure and ground state.", "r²SCAN can give a metal moments that are too large, or that the real one lacks, and can choose the wrong order."], "caution": "The crystal's structure or ground state is in some doubt; see the notes after the results.", "structure": {"cell": {"a": 4.202, "c": 6.03}, "sites": [["V", "1a", 0, 0, 0], ["Rh", "4i", 0, 0.5, 0.2469], ["Cu", "1d", 0.5, 0.5, 0.5], ["Ga", "1b", 0, 0, 0.5], ["Ga", "1c", 0.5, 0.5, 0]], "relaxed_in": "r²SCAN", "starting_structure": "a calculated one from the Open Quantum Materials Database"}, "values": {"anisotropy_constant_MJ_per_m3": -0.067, "anisotropy_energy_meV_per_magnetic_atom": -0.088, "easy_plane_at_right_angles_to": "c", "direction_is_clear_of_the_k_point_error": true, "spin_magnetisation_T": 0.08, "orbital_moments_μB": {"spins along c": {"V": 0.007}, "spins along a": {"V": -0.002}}}, "ground_state": {"method": "r²SCAN", "program": "dft", "energy_above_hull_meV_per_atom": 0, "magnetic_order": "ferromagnetic"}, "notes_on_the_results": {"notes": ["Spin–orbit coupling is added to the collinear state by second variation. In r²SCAN the spin moments within atomic spheres are V 1.14 and 0.10 μB.", "The spins lie in the plane at right angles to c. Along c they cost 0.088 meV per magnetic atom more, so K = −0.067 MJ/m³, to within about 0.014 from the k-points and how they are summed.", "In meV per magnetic atom, the energy along a less that along c is made of −0.050 from spin–orbit coupling in second variation with smearing, −0.038 from removing the smearing and +0.000 from the dipolar fields between the atoms (without a sample's shape). Half the change in each element's spin–orbit energy is V −0.059, Rh +0.019, Cu +0.001, Ga −0.004. That splits what two elements cause together equally between them, and would add up to the first part if second order were exact. The shares leave out what removing the smearing adds, so they are at best a rough guide to which element causes the anisotropy.", "Orbital moments are means over a site's atoms, projected on orthogonalised (Löwdin) atomic orbitals, in second variation, and positive where parallel to the atom's spin.", "The anisotropy field 2|K|/M would be 2.20 T, but no field, magnetic hardness or energy product is given as a value where μ₀M is under 0.2 T.", "The dipolar part is summed over the spin density of the run without spin–orbit coupling. It leaves out each atom's field on itself, taking an atom to be all the points that lie nearest to it.", "In its projected form, r²SCAN sees the spin density only along the direction that is being tested, so a tilt of the spins away from that direction has no exchange field.", "The finest k-mesh has 1,728 points. The directions' energies are summed on it by tetrahedra, which have no smearing but converge more slowly with the k-mesh. The density, the spin and orbital moments and the elements' shares have a Gaussian smearing of 0.1 eV. The PAW data and the cutoff, of 495 eV, are the defaults of the DFT code.", "The remaining notes are on the crystal's structure and ground state.", "In its magnetic order, a distortion shifts atoms by up to 0.01 Å, which is averaged out in the structure that is given."]}, "run_times": {"this_property": ["r²SCAN single point (16 atoms, 216 k-points, spin-polarised): 42 s on 8 vCPUs (Intel Xeon).", "NumPy and SciPy, dipolar sum over the spin density: 10 s on 8 vCPUs (Intel Xeon).", "r²SCAN single point with force-theorem magnetic anisotropy, continued from the converged state (16 atoms, 216 k-points, 1,728-point k-mesh for the non-self-consistent bands, spin-polarised): 7.2 min on 8 vCPUs (Intel Xeon).", "Together these used 65 vCPU-minutes."]}}